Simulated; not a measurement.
{"formula": "Ca4Ni3(CN)2C", "space_group": "C2/m", "property": "plasma frequency and Fermi velocity", "method": {"name": "r²SCAN", "program": "The DFT code and BoltzTraP2 26.3.1", "known_error": "In our tests on 28 metals, its plasma frequencies missed the measured ones by 13% in the median and were mostly too high, most of all in the magnets Fe and FeSn, at 1.7 and 2.6 times the measured."}, "notes": ["BoltzTraP2 interpolated the bands from 2444 irreducible k-points. The sums over the Fermi surface are at 300 K, without spin–orbit coupling. The plasma frequency is Drude's, unscreened. All electrons are taken to have one mean free path λ, which isn't calculated. Correlations that make electrons heavier are left out."], "structure": {"cell": {"a": 11.462, "b": 3.695, "c": 9.014, "beta": 111.34}, "sites": [["Ca", "4i", 0.1058, 0, 0.4092], ["Ca", "4i", 0.2639, 0, 0.8367], ["Ni", "2a", 0, 0, 0], ["Ni", "4i", 0.4517, 0, 0.1711], ["C", "2b", 0, 0.5, 0], ["C", "4i", 0.3865, 0, 0.3191], ["N", "4i", 0.3028, 0, 0.3826]], "relaxed_in": "r²SCAN", "starting_structure": "a calculated one, made by putting other elements into a structure from the Materials Project or the Crystallography Open Database and relaxing it with the learned potential PET-OMat"}, "values": {"plasma_frequency_eV": 1.67, "rms_fermi_velocity_1e5_m_per_s": 1.98, "resistivity_times_mean_free_path_1e-16_ohm_m2": 38.7, "lowest_plasma_frequency_eV": 1.03, "highest_plasma_frequency_eV": 2.41, "resistivity_times_mean_free_path_along_best_axis_1e-16_ohm_m2": 20.2, "resistivity_times_mean_free_path_along_worst_axis_1e-16_ohm_m2": 89.6}, "ground_state": {"method": "r²SCAN", "program": "dft", "energy_above_hull_meV_per_atom": 72, "magnetic_order": "none"}, "notes_on_the_results": {"notes": ["The plasma frequency is 2.41 eV at 13° from [10−1], 1.23 along b and 1.03 along [101], with a root mean square of 1.67. On their own k-mesh, these sums have 0.40 states per eV and atom at the Fermi level.", "The resistivity times λ is 20.2 × 10⁻¹⁶ Ω m² at 14° from [10−1], 59.5 along b and 89.6 along [101], with a harmonic mean of 38.7."]}, "run_times": {"this_property": ["r²SCAN single point with band energies, 8 runs (12 atoms, 288 k-points): from 15 s (bands at 125 k-points) to 28 s (bands at 1,222 k-points) on 16 vCPUs (AMD EPYC), summing to 3.0 min.", "BoltzTraP2, band interpolation and Boltzmann transport, 4 runs (12 atoms, 5 bands): from 2 s (125 irreducible k-points) to 21 s (2,444 irreducible k-points) on 4 vCPUs (AMD EPYC), summing to 30 s.", "Together these used 49 vCPU-minutes."]}}